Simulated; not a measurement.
{"formula": "Mg5CdS6", "space_group": "C2/m", "property": "surface energy and band edges", "of": {"face": "(1 3 1)", "termination": "Mg5CdS6, with Mg5CdS6 at 2.63 Å beneath it as cut"}, "method": {"name": "r²SCAN on a slab, with HSE06 for the band edges that are marked so", "program": "dft", "known_error": "In our tests on ten faces, ionisation energies were on average 0.4 eV off in HSE06 and 0.8 in r²SCAN, and up to 1.1 and 1.7 too low (MgO), and seven faces' affinities 0.3 and 0.4 eV off on average, and up to 0.9 and 1.2; the surface energy is untested."}, "notes": ["The band edges are the crystal's own, and leave out the face's states in the gap.", "The cut breaks 12.1 Mg–S (2.59 to 2.63 Å) and 2.4 Cd–S (2.68 Å) bonds per nm², for the two new faces together.", "The slab is bare and stoichiometric. A learned potential (PET-OMat) chose its cut and starting positions, from which r²SCAN relaxed it, with its middle held. A reconstruction may have been missed.", "The remaining notes are on the crystal's structure and ground state.", "The gap in r²SCAN is typically 20 to 30% too narrow, by our tests."], "structure": {"cell": {"a": 6.436, "b": 11.143, "c": 6.434, "beta": 109.52}, "sites": [["Mg", "2a", 0, 0, 0], ["Mg", "4g", 0, 0.3349, 0], ["Mg", "4h", 0, 0.1674, 0.5], ["Cd", "2d", 0, 0.5, 0.5], ["S", "4i", 0.244, 0, 0.7561], ["S", "8j", 0.2448, 0.1704, 0.2466]], "relaxed_in": "r²SCAN", "starting_structure": "a calculated one from the Alexandria database", "slab": {"atoms": 72, "thickness_A": 15.8, "surface_cell": {"a": 8.3, "b": 10.51, "gamma": 108.4}}}, "values": {"surface_energy_J_per_m2": 0.47, "ionisation_energy_eV": 5.36, "electron_affinity_eV": 2.71, "ionisation_energy_hse06_eV": 5.69, "electron_affinity_hse06_eV": 2.63, "gap_at_face_eV": 2.48, "empty_surface_states_below_conduction_bottom_eV": 0.17, "tensile_surface_stress_averaged_over_directions_N_per_m": 1.7, "outer_atoms_move_out_from_slab_middle_A": {"S": 0.07, "Mg": -0.13, "Cd": -0.04}}, "ground_state": {"method": "r²SCAN", "program": "dft", "energy_above_hull_meV_per_atom": 26, "magnetic_order": "none"}, "run_times": {"this_property": ["The learned potential PET-OMat, first guess at the structure, which DFT may not use (12 atoms): 10 s on 4 vCPUs (AMD EPYC).", "The learned potential PET-OMat, screening and relaxations of candidate slabs, 3 runs (at most 128 atoms): from 32 s (1 face) to 6.2 min (17 faces) on 16 vCPUs (AMD EPYC), summing to 7.3 min.", "r²SCAN relaxation in a fixed cell, 2 runs (48 atoms, cell with vacuum, 4 steps): 40 s (6 k-points) and 75 s (4 k-points) on 4 vCPUs (Intel Xeon 6975P-C).", "r²SCAN relaxation in a fixed cell, 4 runs (cell with vacuum): from 20 s (36 atoms, 6 k-points, 5 steps) to 43 s (72 atoms, 4 k-points, 4 steps) on 16 vCPUs (AMD EPYC), summing to 2.1 min.", "r²SCAN single point, 7 runs: from 8 s (12 atoms, 60 k-points) to 70 s (48 atoms, 6 k-points, cell with vacuum) on 4 vCPUs, summing to 3.3 min.", "r²SCAN single point, 5 runs (cell with vacuum): from 10 s (48 atoms, 4 k-points) to 28 s (60 atoms, 12 k-points) on 16 vCPUs (AMD EPYC), summing to 1.7 min.", "r²SCAN single point with band energies, 3 runs (cell with vacuum): from 49 s (60 atoms, 12 k-points, bands at 17 k-points) to 69 s (72 atoms, 6 k-points, bands at 14 k-points) on 16 vCPUs (AMD EPYC), summing to 3.0 min.", "r²SCAN single point with band energies (12 atoms, 36 k-points, bands at 1 k-point): 5 s on 4 vCPUs (AMD EPYC).", "HSE06 single point with band energies (12 atoms, 36 k-points, bands at 3 k-points): 16 s on 16 vCPUs (AMD EPYC).", "HSE06 single point, 3 runs (4 k-points, cell with vacuum): from 9.1 min (36 atoms) to 21 min (48 atoms) on 16 vCPUs (AMD EPYC), summing to 50 min.", "Together these used 18 vCPU-hours.", "These runs were for 3 cuts of its faces together."]}}